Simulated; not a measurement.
{"formula": "PuCl6", "space_group": "R-3", "property": "magnetic ground state among collinear orders", "method": {"name": "r²SCAN+rVV10", "program": "dft", "known_error": "On compounds of Ce, Yb and the actinides in our tests, it told rightly whether a magnet has a net moment or is an antiferromagnet in 29 of 41, and gave moments to 30 of 43 that have no magnetic order."}, "notes": ["The moments are spins alone, and a site's is that within a sphere whose radius is about 0.4 of its atom's shortest bond.", "The values with spin–orbit coupling rest on a further run, with no atom moved and the spins started along c. All the others leave it out. A small change in an actinide's spin doesn't show that the coupling matters little.", "A partly filled 5f shell has several states in r²SCAN, and a calculation can end in one that is up to 0.1 eV per atom above the lowest, with another gap and another ranking of the magnetic orders.", "The moments on plutonium are the spins alone, without the orbital moment, which opposes the spin and is usually as large or larger. The real moments on plutonium, and their order, may be quite different, or they may vanish.", "r²SCAN puts the filled 5f levels of plutonium too high and the empty ones too low, so the real gap may be much wider than r²SCAN's, as it was by 1.5 to 2 eV in our tests of three dioxides.", "With spin–orbit coupling a gap in r²SCAN+rVV10 is usually too narrow, so it needn't be nearer the real one than the gap without."], "caution": "Some of these results are doubtful; see the notes after them.", "structure": {"cell": {"a": 6.248, "c": 17.337}, "sites": [["Pu", "3a", 0, 0, 0], ["Cl", "18f", -0.0047, 0.3163, 0.9175]], "relaxed_in": "r²SCAN+rVV10", "starting_structure": "a calculated one, made by putting other elements into a structure from the Materials Project or the Crystallography Open Database and relaxing it with the learned potential PET-OMat"}, "values": {"magnetic_order": "ferromagnetic", "kind_of_order_is_decided_in_this_method": false, "net_moment_μB_per_formula_unit": 2.0, "magnetisation_T": 0.12, "site_moments_μB": {"Pu": 2.73, "Cl": -0.14}, "with_spin_orbit": {"sizes_of_spin_moments_μB": {"Pu": 2.49}, "net_spin_moment_μB_per_formula_unit": 1.93}, "without_it_on_the_same_k_points": {"sizes_of_spin_moments_μB": {"Pu": 2.73}, "net_spin_moment_μB_per_formula_unit": 2.0}, "list_of_orders": [{"order": "parallel spins", "energy_meV_per_magnetic_atom": 0}, {"order": "spins opposed in 2/3 of the Pu–Pu pairs at 6.25 Å and 1/3 at 6.81 Å", "energy_meV_per_magnetic_atom": 0.5}, {"order": "spins opposed in none of the Pu–Pu pairs at 6.25 Å and all at 6.81 Å", "energy_meV_per_magnetic_atom": 0.6}, {"order": "spins opposed in 2/3 of the Pu–Pu pairs at 6.25 Å and 2/3 at 6.81 Å", "energy_meV_per_magnetic_atom": 0.7}]}, "ground_state": {"method": "r²SCAN+rVV10", "program": "dft", "energy_above_hull_meV_per_atom": 157}, "notes_on_the_results": {"notes": ["By their coarse meshes of k-points, the list's energies can be several meV off.", "The lowest orders that were compared lie within 1 meV per magnetic atom of each other, so in this method the crystal would order only below about 10 K, if at all, unless other pairs of spins couple more strongly.", "The magnetic order is undecided, since the lowest states are too close to rank with confidence. One of them has opposed spins and no net moment, and the values are for another.", "This is the lowest state found from nine collinear starts. The list's distances and energies, per Pu, are from rougher runs with fewer k-points, on the structure relaxed from parallel spins. With the full k-points, and relaxed only where that promised a gain, the best other state lies 0.5 meV per Pu higher. The gap depends on the order: in r²SCAN+rVV10 and on the same k-points, another state, with opposed spins and no net moment, has a gap that is 0.08 eV wider. The list leaves out the state without moments, which lies at +857.", "A run with spin–orbit coupling can settle in several states, so it was started both afresh and from the saved density of a run without the coupling. The start from the density gives the values with the coupling, since it ended 88 meV per Pu atom below the fresh start, which had no gap, or one under 0.05 eV. These starts can't rule out a still lower state. Each run that read the density was on the DFT code, and its time includes a repeat of the run that saved it."]}}